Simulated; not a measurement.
{"formula": "Na6CuF8", "space_group": "I4/mmm", "property": "magnetic ordering temperature, exchange couplings and magnons", "method": {"name": "r²SCAN+U (U = 3 eV on Cu) fit to collinear orders' energies, with a classical Monte Carlo", "program": "The DFT code and UppASD 6.0.2", "known_error": "Our tests had too few crystals with such spins to give its error."}, "notes": ["These values belong to the calculated collinear order, which may well not be the real one, and another order would have others.", "The couplings are from the energies of collinear orders, with the relaxed crystal held. 6 runs were made, in cells of up to 30 atoms. The k-meshes have 24 to 36 points.", "The Curie–Weiss temperature is much rougher than an ordering temperature, and can have the wrong sign where couplings compete.", "With the same couplings, quantum spins S would have mean-field and Curie–Weiss temperatures (S + 1)/S times as large as these classical ones.", "With a U the couplings and magnons may still be too strong. Classical spins order too low, which can hide that in the temperature.", "The remaining notes are on the crystal's structure and ground state.", "In our tests on five chlorides and bromides, the gap in r²SCAN with a U was up to 1.5 eV too narrow. We have tested no fluoride, whose gap may be several eV too narrow.", "r²SCAN+U can choose the wrong magnetic order, or give one to a crystal that really has none.", "With a U, an order of the d orbitals can distort a crystal far more than it really does."], "caution": "Some of these results are doubtful; see the notes after them.", "values": {"curie_temperature_K": null}, "structure": {"cell": {"a": 6.494, "c": 9.087}, "sites": [["Na", "4c", 0, 0.5, 0], ["Na", "8f", 0.25, 0.25, 0.25], ["Cu", "2a", 0, 0, 0], ["F", "4d", 0, 0.5, 0.25], ["F", "4e", 0, 0, 0.2105], ["F", "8h", 0.2279, 0.2279, 0]], "relaxed_in": "r²SCAN+U (U = 3 eV on Cu)", "starting_structure": "a calculated one, made by putting other elements into a structure from the Materials Project or the Crystallography Open Database and relaxing it with the learned potential PET-OMat"}, "ground_state": {"method": "r²SCAN+U", "program": "dft", "energy_above_hull_meV_per_atom": 12, "magnetic_order": "ferromagnetic", "kind_of_order_is_decided_in_this_method": false}, "notes_on_the_results": {"notes": ["Without a U, this fit gave KCuF₃ five times its measured temperature, so with spins on Cu none of the figures below is given as a value.", "They are fitted to E = −Σ J e·e over pairs of unit vectors, so a positive J favours parallel spins. There are 3 couplings, out to 9.1 Å, which take in those of longer bonds. They have as many terms as there are energies, so nothing tests the fit. The spins are Cu 1.0 μB, by the orders' net moments. One of the orders lies 0.12 meV per spin below the calculated order.", "The chief couplings in meV, each with the first atom's number of such neighbours: Cu–Cu −0.02 (8 at 6.46 Å), −0.01 (4 at 6.49 Å), 0.00 (2 at 9.09 Å).", "All of one atom's couplings add up to: Cu −0.16 meV.", "Cooled in UppASD, the model ends in another collinear order, 0.12 meV per spin below this order. In that state the Cu–Cu pairs at 6.46 Å that are parallel in this order have a mean cosine of −1.00.", "In a classical Monte Carlo (UppASD) the cooled state orders at 0.22 K, against 0.32 K in mean field. That state isn't the collinear order that was calculated. The Curie–Weiss temperature is −0.62 K for these classical spins.", "The remaining notes are on the crystal's structure and ground state.", "The crystal's relaxation began in space group Fm-3m with 15 atoms in the primitive cell, and didn't keep that symmetry.", "The magnetic order is undecided, since the lowest states are too close to rank with confidence.", "The gap depends on the order: in r²SCAN+U and on the same k-points, another state, with opposed spins and no net moment, has a gap that is 0.08 eV wider."]}, "run_times": {"this_property": ["r²SCAN+U single point, 2 runs (30 atoms, 24 k-points, spin-polarised): 6 to 10 s each on 16 vCPUs.", "r²SCAN+U single point, 4 runs (30 atoms, spin-polarised): from 29 s (36 k-points) to 47 s (32 k-points) on 4 vCPUs (Intel Xeon), summing to 2.4 min.", "UppASD, classical Heisenberg Monte Carlo temperature scan with the model's ground state (1 spin and 7 couplings per cell, supercells of some thousands of spins): 19 s on 16 vCPUs (AMD EPYC).", "Together these used 19 vCPU-minutes."]}}